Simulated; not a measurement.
{"formula": "VB2", "space_group": "P6/mmm", "property": "the elastic constants, and the bulk, shear and Young's moduli", "method": {"name": "small strains, starting from the crystal as relaxed in BEEF-vdW", "program": "VASP 6.6.1", "run_in": "BEEF-vdW", "as_run": ["VASP strained the relaxed crystal, in BEEF-vdW."], "in_general": "The cell is strained slightly along each independent direction, its atoms are relaxed, and the elastic constants are read from the stresses, in the ground state's own method and magnetic order. The moduli are Hill's means for a dense polycrystal at 0 K. They say how a perfect crystal gives at first, and nothing of when it yields or breaks. Our DFT code, VASP or ABINIT gives the forces and stresses, and our own scripts fit the constants to them. Outside our DFT code they also relax the atoms, and they correct VASP's stress for its cutoff."}, "notes": ["VASP strained the relaxed crystal, in BEEF-vdW."], "values": {"bulk_modulus_in_GPa": 285, "shear_modulus_in_GPa": 244, "Young's_modulus_in_GPa": 571}, "structure": {"cell": {"a": 2.995, "c": 3.029}, "sites": [["V", "1a", 0, 0, 0], ["B", "2d", "1/3", "2/3", 0.5]], "relaxed_in": "BEEF-vdW", "starting_structure": "a measured one from the Crystallography Open Database"}, "notes_on_the_results": {"notes": ["Elastic constants in GPa (atoms relaxed under strains of about 2%, x along a and y in the plane of a and b): C₁₁ = 684, C₁₂ = 118, C₁₃ = 127, C₃₃ = 484, C₄₄ = 229.", "A polycrystal, by Hill's mean: bulk modulus 285 GPa, shear modulus 244 GPa, Young's modulus 571 GPa, Poisson's ratio 0.17."]}, "run_times": {"this_calculation": ["The learned potential PET-OMat, finite-difference Hessian to precondition DFT's relaxation, 4 runs (3 atoms): 1 to 12 s each on 4 vCPUs (AMD EPYC), summing to 25 s.", "VASP, BEEF-vdW relaxation in a fixed cell for the elastic constants, 4 runs (3 atoms, 15,000 k-points): from 70 s (1 step) to 6.2 min (2 steps) on 16 vCPUs (AMD EPYC), summing to 14 min.", "Together these used 3.8 vCPU-hours."]}}